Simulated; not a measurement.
{"formula": "NaLi2TaO4", "space_group": "I-42m", "property": "relaxed structure and formation energy", "method": {"name": "r²SCAN", "program": "dft", "known_error": "On oxides and halides in our tests, it missed measured formation enthalpies by 0.07 eV per atom and volumes by 1% on average. Its competing phases and elements may have used any of our builds. Put on one zero, their energies agreed within 0.13 meV per atom in nine of ten, but about one magnetic run in fifty ended in another state."}, "notes": ["A learned potential took the relaxation's first steps, and DFT finished it. No distortion of lower symmetry was looked for, except any that an order of spins or orbitals brings, so the crystal may be unstable against one.", "The values with spin–orbit coupling rest on a further run, with no atom moved. All the others leave it out.", "The hull is built from a list of measured and predicted phases of these elements, in the same method. Most of those were relaxed by a learned potential and then loosely by DFT, which in a few left the potential's cell as it was.", "In our tests the cohesive energies of 22 transition metals missed by 0.4 eV per atom on average, and a compound carries its elements' errors in proportion.", "The formation energy is relative to bcc Na, bcc Li, bcc Ta and O₂ molecules.", "Our list of phases has no other structure of this formula, so none was compared.", "In a wide-gap oxide of Ti, V, Nb, Ta, Mo or W, the gap in r²SCAN is typically 0 to 15% below the measured edge of absorption, by our tests."], "structure": {"cell": {"a": 5.167, "c": 7.121}, "sites": [["Na", "2a", 0, 0, 0], ["Li", "4d", 0, 0.5, 0.25], ["Ta", "2b", 0, 0, 0.5], ["O", "8i", 0.2114, 0.2114, 0.3552]], "relaxed_in": "r²SCAN", "before_relaxation": {"source": "a calculated one from the Alexandria database", "space_group": "I-42m", "cell": {"a": 5.155, "c": 7.697}, "sites": [["Na", "2a", 0, 0, 0], ["Li", "4d", 0, 0.5, 0.25], ["Ta", "2b", 0, 0, 0.5], ["O", "8i", 0.2125, 0.2125, 0.363]]}}, "values": {"formation_energy_eV_per_atom": -2.578, "energy_above_hull_meV_per_atom": 69, "cohesive_energy_eV_per_atom": 5.52, "band_gap_eV": 5.55, "gap_is_direct": false, "least_direct_gap_eV": 6.2, "density_g_per_cm3": 4.92, "volume_Å3_per_atom": 11.88, "magnetic_order": "none", "formation_energy_with_spin_orbit_eV_per_atom": -2.578, "band_gap_with_spin_orbit_eV": 5.52, "least_direct_gap_with_spin_orbit_eV": 6.16, "dimensions_of_bonding": 3, "is_polar": false, "nearest_neighbours_Å": {"Ta–O": 1.86, "Li–O": 1.99, "Na–O": 2.35}, "neighbours": {"Na": "8 O (4 at 2.35 and 4 at 2.96 Å) [distorted NaO₈ triangular dodecahedron]", "Li": "4 O at 1.99 Å [LiO₄, with angles of 98 and 136°]", "Ta": "4 O at 1.86 Å [TaO₄ tetrahedron]", "O": "1 Ta at 1.86 Å, 2 Li at 1.99 Å and 2 Na at 2.35 and 2.96 Å"}, "shortest_distances_of_other_pairs_Å": {"Na–Li": 3.14, "Li–Ta": 3.14, "Na–Ta": 3.56, "Li–Li": 3.56}, "lowest_mixture_of_other_formulas": [{"formula": "Li3TaO4", "space_group": "C2/c", "share_of_atoms": 0.667, "formation_energy_eV_per_atom": -2.71, "structure_is_from": "the Materials Project"}, {"formula": "Na3TaO4", "space_group": "C2/m", "share_of_atoms": 0.333, "formation_energy_eV_per_atom": -2.521, "structure_is_by_analogy": true}], "energy_above_that_mixture_meV_per_atom": 69}, "notes_on_the_results": {"notes": ["Through its 8 O, Na shares edges with 8 Li and 2 Ta, and corners with 8 Na and 4 Ta. Through its 4 O, Li shares edges with 4 Na, and corners with 4 Li (Li–O–Li 133°) and 4 Ta. Through its 4 O, Ta shares edges with 2 Na, and corners with 4 Na and 8 Li.", "No moments survive from a start with parallel spins.", "The band gap is indirect, from the zone-boundary point k = (0, 0, 1) to Γ. The least direct gap lies at a point near k = (0, 0, 0.5). Here k is in the reciprocal axes of the conventional cell."]}, "run_times": {"relaxation_and_ground_state": ["The learned potential PET-MAD, first guess at the structure, which DFT may not use (8 atoms): 9 s on 4 vCPUs (AMD EPYC).", "r²SCAN single point, 3 runs (8 atoms): from 5 s (75 k-points) to 11 s (5×5×5 k-mesh, spin-polarised) on 4 vCPUs (Intel Xeon), summing to 25 s.", "r²SCAN relaxation (8 atoms, 5×5×5 k-mesh, 7 steps): 8 s on 4 vCPUs (AMD EPYC).", "r²SCAN single point with band energies, 2 runs (8 atoms, 5×5×5 k-mesh): 7 s (bands at 59 k-points) and 7 s (bands at 12 k-points) on 4 vCPUs (Intel Xeon).", "r²SCAN+SOC single point with band energies (8 atoms, 75 k-points, bands at 10 k-points): 9 s on 4 vCPUs (Intel Xeon).", "Together these used 4.3 vCPU-minutes."]}}